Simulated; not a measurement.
{"formula": "Rb3Tl3MgBr8", "space_group": "R-3m", "property": "effective masses", "method": {"name": "r²SCAN+rVV10 without spin–orbit coupling or phonons, as the bare bands' conductivity masses, averaged over each edge's carriers at 300 K", "program": "The DFT code and BoltzTraP2 26.3.1", "known_error": "Without spin–orbit coupling, masses in compounds of Tl, Pb, Bi, Po or At can be far off, and in our tests on two lead chalcogenides were about four times the measured ones or more."}, "notes": ["A carrier's mass is the harmonic mean over directions.", "The distance to the next band is the least at one k-point, among the states within 0.1 eV of the edge.", "Spin–orbit coupling on its heavy atoms can change the masses markedly.", "Coordinates of k are in the reciprocal axes of the conventional cell.", "The remaining notes are on the crystal's structure and ground state.", "Without spin–orbit coupling, the gap in r²SCAN+rVV10 of a halide of Tl or Pb is typically about 10% too narrow.", "With spin–orbit coupling a gap in r²SCAN+rVV10 is usually too narrow, so it needn't be nearer the real one than the gap without."], "structure": {"cell": {"a": 9.471, "c": 22.509}, "sites": [["Rb", "9d", 0.5, 0, 0.5], ["Tl", "9e", 0.5, 0, 0], ["Mg", "3b", 0, 0, 0.5], ["Br", "6c", 0, 0, 0.2522], ["Br", "18h", 0.1356, 0.8644, 0.57]], "relaxed_in": "r²SCAN+rVV10", "starting_structure": "a calculated one from the Alexandria database"}, "values": {"electron_mass_mₑ": 0.54, "electron_masses_by_direction_mₑ": {"in the ab plane": 0.47, "along c": 0.81}, "electron_density_of_states_mass_mₑ": 0.56, "effective_density_of_conduction_states_at_300_K_per_cm3": 1e+19, "conduction_bottom_at": "zone-boundary point k = (0, 0, 1.5)", "distance_to_the_next_conduction_band_eV": 0.44, "hole_mass_mₑ": 1.5, "hole_masses_by_direction_mₑ": {"in the ab plane": 2.5, "along c": 0.82}, "hole_density_of_states_mass_mₑ": 3.5, "effective_density_of_valence_states_at_300_K_per_cm3": 1.7e+20, "valence_top_at": "zone-boundary point k = (0, 0, 1.5)", "distance_to_the_next_valence_band_eV": 0.01}, "ground_state": {"method": "r²SCAN+rVV10", "program": "dft", "energy_above_hull_meV_per_atom": 52, "magnetic_order": "none"}, "run_times": {"this_property": ["r²SCAN+rVV10 single point with band energies, 6 runs (15 atoms, 16 k-points): from 8 s (bands at 16 k-points) to 72 s (bands at 320 k-points) on 16 vCPUs (Intel Xeon), summing to 3.3 min.", "BoltzTraP2, band interpolation and Boltzmann transport (15 atoms, 6 bands, 598 irreducible k-points): 12 s on 4 vCPUs (AMD EPYC).", "Together these used 53 vCPU-minutes."]}}